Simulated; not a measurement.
{"step": "MoCl4* + Al* → MoCl3* + AlCl*", "face": "Mo(321)", "about": "Part of a network of reactions for the thermal atomic layer deposition of Mo on itself. The slab was cut from the crystal at rev-vdW-DF2's lattice (a = 3.149 Å), and is 8.2 Å thick, with its lowest 45% of atoms held. It has narrow (110) terraces, between close-packed steps. In rev-vdW-DF2's tests of this slab with Cl, CO and an adatom, a finer k-mesh than the energies' moved an energy of adsorption by up to 0.02 eV (0.9%), a wider cell (where the site was the same) by 0.010 eV (0.5%), and more held layers by 0.007 eV (0.4%), where the percentages are of those energies' mean size.", "method": "Plane-wave PAW DFT in our DFT code. rev-vdW-DF2 made the structures and vibrations, from starts that learned potentials proposed, and r²SCAN+rVV10, optB88-vdW and RPBE are single points on those structures. optB88-vdW is close kin to rev-vdW-DF2, so their agreement shows little, and RPBE has no dispersion, so it binds large fragments too weakly. A star marks what is adsorbed. Each fragment is alone in its cell on a clean face, where a film that grows is crowded and rough. Energies are electronic, with no zero-point energy unless they say so. The slab is Mo66, with its lowest 30 atoms held, in a cell of 1.11 nm² by 25 Å, with a dipole correction. Its k-mesh is 2×2 shifted for structures and 3×3 for energies, which are extrapolated from a Gaussian smearing of 0.2 eV. Each energy had a search for lower electronic states. rev-vdW-DF2's also tested for a magnet, and the other methods have spin only where it found one. Wavenumbers are with the slab held still, so by the reduced mass the stretch of a bond to one of its atoms is too low, by up to about half where that atom is much the lighter. Reactants and products are each at their lowest found, and apart, from runs that aren't among those timed here. For a metal complex that any cycle doses, a whole silane, H2, O2, O3 and N2O, that is only among the forms in which it lands from the gas. Atoms count as bonded within 1.22 times the sum of their covalent radii plus 0.1 Å, and hollows of different stacking aren't told apart.", "search": "The learned potential PET-MAD began 18 scans and 40 guesses with the bonds half made, and refined the lowest, which it also tried at 24 other places. Another learned potential climbed from 32 copies of the lowest tops. DFT tried 3 of the lowest paths, and a lower one may exist. Moves between sites and conformers are taken to be faster than the step. One calculator jumped between all these structures, which is the likely cause of any warning on its trajectory's energy.", "known_errors": ["Against 15 barriers of small molecules on Ru, Rh, Ir and NiAl, derived from measurements (three are those of functionals that match molecular beams, one of them RPBE), the mean absolute error was 0.41 eV (46% of the mean size) in rev-vdW-DF2, 0.50 (55%) in r²SCAN+rVV10, 0.35 (39%) in optB88-vdW and 0.16 (18%) in RPBE. On average rev-vdW-DF2 put the 7 from the gas 0.56 eV (77%) too low, the 5 splittings on the surface 0.29 eV (31%) too low and the 3 recombinations 0.28 eV (22%) too high. In rev-vdW-DF2, 29 differences between them of over 0.2 eV (0.87 on average) were 58% off, and 86% had the right sign. So rev-vdW-DF2 missed our pass mark (0.2 eV and 25%, with differences under 50% off and 85% right in sign). RPBE met it. Trends between faces are barely tested. No measured case had a halogen, a precursor or a large ligand, or was on Mo or a silicide.", "In all 26 whole reactions that were checked against tabulated enthalpies (of metal halides, carbonyls and RuO₄), all four methods put the way from the gaseous precursor to the film too far uphill, by a mean 1.6 to 1.9 eV a molecule (47% to 57% of the mean size). Their spread doesn't show this error, and how it's shared among the steps is unknown.", "A random 162 steps were searched again on PET-MAD alone, about three times as hard and from another seed. In rev-vdW-DF2 its top was over 0.1 eV lower (about 14% of a typical barrier) in 24, and that much higher in 11. Only 10 of the lower ones were converged saddles that lead to the products, and those were at most 0.5 eV lower.", "As a test of the program alone, VASP made r²SCAN+rVV10 single points on the same structures for 1099 steps of smaller fragments without spin. Its barriers differed from our DFT code's by a mean 0.004 eV (0.6% of their mean size), and by at most 0.03."], "outcome": "The top is a saddle that was converged on DFT's forces, with a negative curvature along its mode. DFT relaxations from its two sides gave the structures before and after it. Those could stop at 0.05 eV/Å, so either may be a shelf and no true minimum.", "top_above_the_reactants_eV": {"rev-vdW-DF2": 0.71, "r²SCAN+rVV10": 0.85, "optB88-vdW": 0.68, "RPBE": 0.56, "range": "0.29 eV, 41% of their mean size (0.17 eV without RPBE)"}, "rates": {"about": "By transition-state theory, at kT/h over the highest in free energy of the top and the two sides, with no tunnelling, diffusion or count of equivalent paths. Where two fragments meet, a constant is per site, and is to be multiplied by both coverages. The adsorbate's atoms vibrate harmonically on a rigid slab, with imaginary modes and those under 50 cm⁻¹ raised to that, which understates the entropy of what is loosely bound.", "°C": [200, 300, 400], "forward": {"rev-vdW-DF2_zero_point_change_to_the_top_eV": -0.01, "rev-vdW-DF2_prefactor_over_the_top_at_300_°C_per_s": "4.7e+12", "log10_rate_constant_per_s": {"rev-vdW-DF2": [5.2, 6.6, 7.5], "r²SCAN+rVV10": [3.7, 5.3, 6.4], "optB88-vdW": [5.5, 6.8, 7.7], "RPBE": [6.8, 7.9, 8.6], "range": [3.1, 2.6, 2.2], "range_without_RPBE": [1.8, 1.5, 1.3]}}}, "in_rev-vdW-DF2": {"apart": {"MoCl4*": "Mo to 4 Mo; Cl to 2 Mo (×3); Cl to 1 Mo", "Al*": "Al to 6 Mo", "AlCl*": "Al to 6 Mo; Cl to 2 Mo"}, "along_the_path": {"before": {"eV_against_the_top_on_the_structures_mesh": -0.42, "parting_Mo1–Cl4_Å": 2.48, "forming_Cl4–Al6_Å": 3.5, "bonded": "Mo to 4 Mo; Cl to 1 Mo (×2); Cl to 2 Mo (×2); Al to 6 Mo"}, "top": {"eV_against_the_top_on_the_structures_mesh": 0.0, "parting_Mo1–Cl4_Å": 2.9, "forming_Cl4–Al6_Å": 2.5, "bonded": "Mo to 4 Mo; Cl to 1 Mo (×3); Cl to 2 Mo; Al to 6 Mo"}, "after": {"eV_against_the_top_on_the_structures_mesh": -0.29, "parting_Mo1–Cl4_Å": 4.96, "forming_Cl4–Al6_Å": 2.14, "bonded": "Mo to 4 Mo; Cl to 1 Mo (×2); Cl to 2 Mo; Al to 6 Mo"}}, "at_the_top": {"bonds_to_the_slab_Å": {"Mo1–Mo(s)": [2.43, 2.46, 3.16, 3.37], "Cl2–Mo(s)": [2.57], "Cl3–Mo(s)": [2.44], "Cl4–Mo(s)": [2.69], "Cl5–Mo(s)": [2.48, 2.52], "Al6–Mo(s)": [2.63, 2.72, 2.74, 2.89, 3.02, 3.15]}, "own_bonds_Å": {"Mo1–Cl2": 2.43, "Mo1–Cl3": 2.48, "Mo1–Cl4": 2.9, "Mo1–Cl5": 2.82, "Cl4–Al6": 2.5}, "bader_charge_e": -1.0, "bader_charges_e": {"Mo1": 0.73, "Cl2": -0.6, "Cl3": -0.57, "Cl4": -0.74, "Cl5": -0.58, "Al6": 0.76}, "work_function_eV": {"clean": 4.45, "with_it": 4.69}, "d_band_centre_of_the_bonded_atoms_when_clean_eV": -0.19, "largest_move_of_a_slab_atom_Å": 0.23, "wavenumbers_cm-1": "93i 54 60 65 78 112 122 136 147 162 177 196 202 235 250 257 260 284", "structure_Å": "Mo1 0.00 0.00 1.53; Cl2 -2.42 0.22 1.69; Cl3 2.30 0.07 2.46; Cl4 0.76 -2.77 1.89; Cl5 -0.20 2.72 2.23; Al6 1.60 -4.91 0.91; Mo(s) -0.22 -0.58 -0.82; Mo(s) -2.25 1.27 -0.64; Mo(s) 2.81 -0.11 0.09; Mo(s) 0.76 1.86 0.10; Mo(s) 1.71 -2.46 -0.62; Mo(s) 0.78 -7.40 0.17; Mo(s) 2.73 -6.72 -1.40; Mo(s) 0.71 -4.86 -1.56; Mo(s) 3.72 -4.31 -0.71; Mo(s) -1.20 -5.65 0.04"}}, "notes": ["MoCl3* has no energy, as it relaxed to MoCl* + 2 Cl*."], "run_times": ["a search for a fragment's poses with the learned potential PET-MAD (71 atoms): 884 s on 16 vCPUs (AMD EPYC).", "a search for a step's saddles with the learned potential PET-MAD (72 atoms): 793 s on 16 vCPUs (AMD EPYC).", "rev-vdW-DF2 search for a saddle and its ends in our DFT code, with the learned potential PET-MAD choosing the steps, 2 runs (72 atoms): 1,477 to 11,452 s each on 16 vCPUs (Intel Xeon).", "rev-vdW-DF2 relaxation of a slab in our DFT code (66 atoms): 29 s on 16 vCPUs (AMD EPYC).", "rev-vdW-DF2 single point on a slab in our DFT code, with a search for lower electronic states, 3 runs (66 to 72 atoms): 16 to 641 s each on 16 vCPUs (AMD EPYC, Intel Xeon).", "r²SCAN+rVV10 single point on a slab in our DFT code, with a search for lower electronic states, 2 runs (66 to 72 atoms): 117 to 196 s each on 16 vCPUs (AMD EPYC).", "optB88-vdW single point on a slab in our DFT code, with a search for lower electronic states, 2 runs (66 to 72 atoms): 36 to 49 s each on 16 vCPUs (AMD EPYC).", "RPBE single point on a slab in our DFT code, with a search for lower electronic states, 2 runs (66 to 72 atoms): 34 to 39 s each on 16 vCPUs (AMD EPYC).", "searches for saddles and their ends with a learned potential, and not DFT (72 atoms): 29 s on one shared H100.", "rev-vdW-DF2 force constants of an adsorbate by finite differences in our DFT code (72 atoms): 683 s on 16 vCPUs (Intel Xeon)."]}